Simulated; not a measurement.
{"formula": "C6H6BrNO2", "space_group": "P2_1/c", "property": "relaxed structure and formation energy", "method": {"name": "r²SCAN+rVV10", "program": "dft", "known_error": "On molecular and organic crystals with hydrogen in our tests, none with a Hubbard U, it put 14 formation energies 0.1 eV per atom below their measured enthalpies, and made volumes 5% too small, on average. Its competing phases and elements may have used any of our builds. Put on one zero, their energies agreed within 0.13 meV per atom in nine of ten, but about one magnetic run in fifty ended in another state."}, "notes": ["The hull is built from a list of measured and predicted phases of these elements, in the same method. Most of those were relaxed by a learned potential and then loosely by DFT, which in a few left the potential's cell as it was.", "The formation energy leaves out zero-point energy, which matters with so much hydrogen, and in our tests those of compounds rich in N–H bonds lay 0.06 to 0.19 eV per atom below their measured enthalpies.", "The cohesive energy is relative to free atoms, and not to free molecules.", "An organic compound can lie far above the hull and still keep, since its bonds change only over high barriers.", "The groups are judged by their atoms' distances, and leave out bonds to metals.", "A label such as C1 counts that element's sites, in the structure's order.", "The formation energy is relative to graphite, H₂ molecules, O₂ molecules, N₂ molecules and solid Br₂.", "Our list of phases has no other structure of this formula, so none was compared.", "In a crystal of molecules, the gap in r²SCAN+rVV10 was typically 35 to 45% narrower than by G₀W₀ in our tests."], "values": {"formation_energy_eV_per_atom": -0.359, "energy_above_hull_meV_per_atom": 195, "cohesive_energy_eV_per_atom": 4.87, "band_gap_eV": 2.5, "gap_is_direct": true, "least_direct_gap_eV": 2.5, "density_g_per_cm3": 2.0, "volume_Å3_per_atom": 10.61, "magnetic_order": "none", "covalent_groups_of_non_metals_per_formula_unit": {"C6H6NO2": 1}, "dimensions_of_bonding": 0, "is_polar": false, "nearest_neighbours_Å": {"H–O": 1.01, "H–N": 1.04, "C–H": 1.08, "C–O": 1.21, "C–C": 1.38, "H–Br": 2.08}, "neighbours": {"C1": "2 O at 1.21 and 1.32 Å (125° apart) and 1 C at 1.50 Å", "C2 and C5": "1 H at 1.08 Å and 2 C at 1.38 to 1.40 Å (C–C–C 119°)", "C3 and C6": "1 H at 1.08 Å, 1 N at 1.34 Å and 1 C at 1.38 Å (N–C–C 119 to 120°)", "C4": "3 C (1 at 1.39, 1 at 1.40 and 1 at 1.50 Å)", "H1, H2, H5 and H6": "1 C at 1.08 Å", "H3": "1 N at 1.04 Å, facing 1 Br at 2.27 Å (N–H···Br 155°)", "H4": "1 O at 1.01 Å, facing 1 Br at 2.08 Å (O–H···Br 172°)", "O1": "1 C at 1.21 Å", "O2": "1 H at 1.01 Å and 1 C at 1.32 Å", "N": "1 H at 1.04 Å and 2 C at 1.34 Å (C–N–C 123°)", "Br": "1 H at 2.08 Å"}, "lowest_mixture_of_other_formulas": [{"formula": "NH4Br", "space_group": "P-43m", "share_of_atoms": 0.375, "formation_energy_eV_per_atom": -0.6, "structure_is_from": "the Materials Project"}, {"formula": "C", "share_of_atoms": 0.344}, {"formula": "H2O", "space_group": "R-3", "share_of_atoms": 0.188, "formation_energy_eV_per_atom": -1.067, "structure_is_from": "the Materials Project"}, {"formula": "CO2", "space_group": "Pa-3", "share_of_atoms": 0.094, "formation_energy_eV_per_atom": -1.384, "structure_is_from": "the Materials Project"}], "energy_above_that_mixture_meV_per_atom": 195}, "measured": ["The calculation began from the structure of COD 2226661 (doi:10.1107/S1600536810020209).", "Measured: volume 11.33 Å³/atom (293 K, diffraction)."], "structure": {"cell": {"a": 6.978, "b": 7.263, "c": 14.785, "beta": 115.06}, "sites": [["C", "4e", 0.2129, 0.098, 0.0749], ["C", "4e", 0.2234, 0.0887, 0.5085], ["C", "4e", 0.2325, 0.5234, 0.9353], ["C", "4e", 0.2365, 0.2211, 0.9991], ["C", "4e", 0.2622, 0.1488, 0.9179], ["C", "4e", 0.2711, 0.233, 0.3467], ["H", "4e", 0.2081, 0.0303, 0.5726], ["H", "4e", 0.2196, 0.6719, 0.9351], ["H", "4e", 0.2618, 0.5389, 0.8043], ["H", "4e", 0.2699, 0.6467, 0.6275], ["H", "4e", 0.272, 0.0024, 0.9076], ["H", "4e", 0.2891, 0.2216, 0.7811], ["O", "4e", 0.1377, 0.1513, 0.1307], ["O", "4e", 0.274, 0.5727, 0.5705], ["N", "4e", 0.2559, 0.0516, 0.3576], ["Br", "4e", 0.2966, 0.681, 0.2451]], "relaxed_in": "r²SCAN+rVV10", "before_relaxation": {"source": "a measured one from the Crystallography Open Database", "space_group": "P2_1/c", "cell": {"a": 7.318, "b": 7.343, "c": 14.885, "beta": 114.98}, "sites": [["C", "4e", 0.2187, 0.0997, 0.0713], ["C", "4e", 0.2237, 0.0906, 0.503], ["C", "4e", 0.2305, 0.5208, 0.9307], ["C", "4e", 0.2378, 0.2225, 0.9944], ["C", "4e", 0.2623, 0.1523, 0.9147], ["C", "4e", 0.2686, 0.2317, 0.3438], ["H", "4e", 0.2097, 0.0413, 0.5573], ["H", "4e", 0.2187, 0.6463, 0.9347], ["H", "4e", 0.2607, 0.5186, 0.8103], ["H", "4e", 0.2688, 0.6279, 0.6107], ["H", "4e", 0.2745, 0.0273, 0.9088], ["H", "4e", 0.2825, 0.2226, 0.7887], ["O", "4e", 0.1468, 0.1518, 0.1253], ["O", "4e", 0.2816, 0.5655, 0.568], ["N", "4e", 0.2542, 0.0528, 0.3546], ["Br", "4e", 0.2924, 0.6864, 0.2409]]}}, "notes_on_the_results": {"notes": ["DFT reaches this structure both by itself and after a learned potential has taken the relaxation's first steps. No distortion of lower symmetry was looked for, except any that an order of spins or orbitals brings, so the crystal may be unstable against one.", "Its volume ends 6% smaller than in the measured structure from which it began. The calculation leaves out thermal and zero-point expansion.", "The strongest bonds, judged by their lengths, form separate C₆H₆O₂N groups and single Br atoms, and the shortest contact between those is H–Br at 2.08 Å. Between atoms other than H it is C–O at 2.98 Å.", "The relaxed crystal is itself among the listed phases, and the Materials Project or the COD lists a sample in its space group.", "No moments survive from a start with parallel spins.", "The band gap is direct, at Γ. The valence bands are as high at a point near k = (0, 0.2, 0), to within 0.01 eV. Here k is in the reciprocal axes of the conventional cell."]}, "run_times": {"relaxation_and_ground_state": ["The learned potential PET-MAD, first guess at the structure, which DFT may not use (64 atoms): 45 s on 4 vCPUs (AMD EPYC).", "r²SCAN+rVV10 single point, 2 runs (64 atoms, 18 k-points, spin-polarised): 28 to 31 s each on 16 vCPUs (Intel Xeon).", "r²SCAN+rVV10 relaxation, 5 runs (64 atoms): from 12 s (12 k-points, 3 steps) to 27 s (18 k-points, 14 steps) on 16 vCPUs, summing to 93 s.", "r²SCAN+rVV10 single point with band energies, 2 runs (64 atoms, 18 k-points): 7 s (bands at 15 k-points) and 25 s (bands at 66 k-points) on 16 vCPUs (AMD EPYC).", "Together these used 52 vCPU-minutes."]}}